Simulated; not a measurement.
{"formula": "CaCrO4", "space_group": "I4_1/a", "property": "orbital make-up of the electronic states", "method": {"name": "r²SCAN, with Löwdin's projections of the states", "program": "our DFT code", "known_error": "In our tests on 61 crystals, our DFT code and VASP agreed within 0.05 eV on a centre and 1 point on a share nine times in ten, but another choice of orbitals often changes a share by 10 to 60% of itself, and typically moves a centre by 0.1 eV, or by 0.3 for an early metal's d and 0.7 for a metal's p."}, "notes": ["Our DFT code projects the states on free atoms' orbitals, made orthogonal by Löwdin's method, and our own script averages over energy, so counts and shares are approximate.", "A shell's centre is the mean energy of the middle 80% of its filled states, over all its element's atoms, and its marks are the means around their 10% and 90% points. Its count includes its share of the bonds, so a formally empty shell has one too.", "What a shell has below the lowest energy that is counted, as in the 2s bands of N, O and F, is left out, so its count can be short.", "Energies are from the valence-band top, and states are counted down to −12 eV. A shell may have gaps between its marks, so its centre is a mean and needn't be a level. Weight in a distant band can pull a mark far out, and the centre too.", "The shares of the highest filled and the lowest empty state are means over any states that are degenerate with them. Those within 0.3 eV can differ, since a flatter band nearby can outweigh that state.", "The rest of the states lies in shells that aren't named, such as most elements' outer s, or in no orbital, as between the atoms. Most metals' empty p shells aren't projected on, so their neighbours' counts and shares take in part of that weight.", "The empty d shell of Ca is projected on for the shares, and not for the counts.", "The d shell of Ca is wide enough to take in part of the neighbours' states, so its weight in the filled states can be too high.", "The remaining notes are on the crystal's structure and ground state.", "The gap in r²SCAN is typically 20 to 30% too narrow, by our tests."], "structure": {"origin_choice": 2, "cell": {"a": 5.034, "c": 11.662}, "sites": [["Ca", "4a", 0, 0.25, 0.125], ["Cr", "4b", 0, 0.25, 0.625], ["O", "16f", 0.1232, 0.0064, 0.7025]], "relaxed_in": "r²SCAN", "starting_structure": "a calculated one from the Open Quantum Materials Database"}, "values": {"filled_shells": {"Cr 3d": {"electrons_per_atom": 3.9, "centre_eV": -3.83, "lower_mark_eV": -4.5, "upper_mark_eV": -2.8}, "O 2p": {"electrons_per_atom": 4.8, "centre_eV": -2.21, "lower_mark_eV": -4.2, "upper_mark_eV": -0.4}}, "shares_within_0.3_eV_of_the_valence_band_top_percent": {"O 2p": 97, "Ca 3d": 1, "Cr 3d": 1, "the rest": 1}, "shares_within_0.3_eV_of_the_conduction_band_bottom_percent": {"Cr 3d": 56, "O 2p": 32, "Ca 3d": 4, "the rest": 8}, "shares_of_the_highest_filled_state_percent": {"O 2p": 98, "Ca 3d": 1, "the rest": 1}, "shares_of_the_lowest_empty_state_percent": {"Cr 3d": 58, "O 2p": 26, "Ca 3d": 4, "the rest": 12}}, "ground_state": {"method": "r²SCAN", "program": "our DFT code", "energy_above_hull_meV_per_atom": 27, "magnetic_order": "none"}, "notes_on_the_results": {"notes": ["The remaining notes are on the crystal's structure and ground state.", "The crystal lies 27 meV per atom above another structure of this formula, a measured one (COD 1010939) in space group I4_1/amd."]}, "run_times": {"this_property": ["Our DFT code, r²SCAN single point with density of states, 2 runs (12 atoms, 6×6×6 k-mesh, 12×12×12 k-mesh for the density of states): 15 s each on 16 vCPUs (AMD EPYC).", "Of these, the runs added for the analysis of the shells (methods run: r²SCAN) used 4.0 vCPU-minutes.", "Of these, the runs added for the analysis of the band edges (methods run: r²SCAN) used 4.0 vCPU-minutes.", "A calculation may also rest on runs that weren't added for it."]}}